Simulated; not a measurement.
{"formula": "AgSnSbSe3", "space_group": "P2_1/m", "property": "orbital make-up of the electronic states", "method": {"name": "r²SCAN+rVV10, with Löwdin's projections of the states", "program": "our DFT code", "known_error": "In our tests on 61 crystals, our DFT code and VASP agreed within 0.05 eV on a centre and 1 point on a share nine times in ten, but another choice of orbitals often changes a share by 10 to 60% of itself, and typically moves a centre by 0.1 eV, or by 0.3 for an early metal's d and 0.7 for a metal's p."}, "notes": ["Our DFT code projects the states on free atoms' orbitals, made orthogonal by Löwdin's method, and our own script averages over energy, so counts and shares are approximate.", "A shell's centre is the mean energy of the middle 80% of its filled states, over all its element's atoms, and its marks are the means around their 10% and 90% points. Its count includes its share of the bonds, so a formally empty shell has one too.", "Energies are from the valence-band top, and states are counted down to −12 eV, or −17 for Sn 5s, Sn 5p, Sb 5s, Sb 5p and Se 4p. A shell may have gaps between its marks, so its centre is a mean and needn't be a level. Weight in a distant band can pull a mark far out, and the centre too.", "The shares of the highest filled and the lowest empty state are means over any states that are degenerate with them. Those within 0.3 eV can differ, since a flatter band nearby can outweigh that state.", "The rest of the states lies in shells that aren't named, such as most elements' outer s, or in no orbital, as between the atoms. Most metals' empty p shells aren't projected on, so their neighbours' counts and shares take in part of that weight.", "These states are calculated without spin–orbit coupling, which would split Sb 5p, Se 4p and Sn 5p.", "The remaining notes are on the crystal's structure and ground state.", "r²SCAN+rVV10 puts Cu's and Ag's filled d levels too high, so such a compound's gap is typically 0.6 to 1.1 eV too narrow, and can close."], "structure": {"cell": {"a": 8.505, "b": 4.016, "c": 9.248, "beta": 100.44}, "sites": [["Ag", "2e", 0.0747, 0.25, 0.0951], ["Sn", "2e", 0.2102, 0.25, 0.7746], ["Sb", "2e", 0.6836, 0.25, 0.6278], ["Se", "2e", 0.1001, 0.25, 0.3839], ["Se", "2e", 0.5785, 0.25, 0.3384], ["Se", "2e", 0.74, 0.25, -0.0028]], "relaxed_in": "r²SCAN+rVV10", "starting_structure": "a calculated one from the Alexandria database"}, "values": {"filled_shells": {"Ag 4d": {"electrons_per_atom": 9.8, "centre_eV": -4.2, "lower_mark_eV": -5.1, "upper_mark_eV": -2.4}, "Sn 5s": {"electrons_per_atom": 1.9, "centre_eV": -5.94, "lower_mark_eV": -8.6, "upper_mark_eV": -1.0}, "Sn 5p": {"electrons_per_atom": 1.7, "centre_eV": null, "lower_mark_eV": null, "upper_mark_eV": -1.2}, "Sb 5s": {"electrons_per_atom": 1.9, "centre_eV": -8.64, "lower_mark_eV": -12.9, "upper_mark_eV": -1.5}, "Sb 5p": {"electrons_per_atom": 2.5, "centre_eV": null, "lower_mark_eV": null, "upper_mark_eV": -1.8}, "Se 4p": {"electrons_per_atom": 4.5, "centre_eV": -2.91, "lower_mark_eV": -6.0, "upper_mark_eV": -0.9}}, "shares_within_0.3_eV_of_the_valence_band_top_percent": {"Se 4p": 67, "Sn 5s": 11, "Sb 5s": 10, "Sb 5p": 3, "Ag 4d": 3, "Sn 5p": 3, "the rest": 4}, "shares_within_0.3_eV_of_the_conduction_band_bottom_percent": {"Sn 5p": 41, "Sb 5p": 28, "Se 4p": 14, "Ag 4d": 1, "Sn 5s": 1, "the rest": 15}, "shares_of_the_highest_filled_state_percent": {"Se 4p": 69, "Sn 5s": 12, "Sb 5s": 11, "Ag 4d": 2, "Sb 5p": 1, "the rest": 4}, "shares_of_the_lowest_empty_state_percent": {"Sn 5p": 50, "Sb 5p": 24, "Se 4p": 9, "Ag 4d": 1, "the rest": 14}}, "ground_state": {"method": "r²SCAN+rVV10", "program": "our DFT code", "energy_above_hull_meV_per_atom": 73, "magnetic_order": "none"}, "notes_on_the_results": {"notes": ["Part of Sn 5p lies far down, among the s bands, which pull its lower mark down to −12.1 eV, and can pull its centre too, which comes out at −4.04 eV, so neither is given as a value.", "Part of Sb 5p lies far down, among the s bands, which pull its lower mark down to −11.2 eV, and can pull its centre too, which comes out at −4.41 eV, so neither is given as a value."]}, "run_times": {"this_property": ["Our DFT code, r²SCAN+rVV10 single point with density of states (12 atoms, 112 k-points, 588-point k-mesh for the density of states): 40 s on 16 vCPUs (AMD EPYC)."]}}